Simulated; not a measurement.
{"formula": "Zr6PdSn2", "space_group": "P-62m", "property": "optical response and colour of a metal", "method": {"name": "r²SCAN", "program": "dft", "known_error": "In our tests on 21 metals, its reflectance near 633 nm missed the measured one by 4 percentage points in the median, but by 19 to 28 in copper, TiN and AuAl₂, and in an earlier test by 38 in VN."}, "notes": ["The spectrum is that of independent particles, without local fields or spin–orbit coupling. The free electrons' damping isn't calculated, but taken as 0.1 eV. The transitions between bands are smeared by 0.1 eV, and their lifetimes, which would smooth peaks and dips, are left out.", "A reflectance is a flat surface's at normal incidence, and the colour is that of its mirror reflection in daylight. They and ε are means over polarisations. The film is free-standing and has that mean ε, and the sunlight is AM1.5G. The sphere is far smaller than the wavelength, and a value for a range is a mean over photon energy.", "The lowest plasmon is taken as the first energy at which ε₁ rises through zero with an ε₂ under 2, or under 5 if that zero is sharp. The strongest peak of energy loss can lie far higher. Over 8 eV ε₁ often grazes zero, so the plasmon can be many eV wide, and another zero could have counted. Its energy hasn't been tested against measurement."], "values": {"unscreened_plasma_energy_of_free_electrons_eV": 3.66, "least_unscreened_plasma_energy_over_polarisations_eV": 2.13, "polarisation_of_plasmon_and_onset": "along c", "lowest_plasmon_eV": 15.49, "interband_onset_eV": null, "reflectance_percent": {"450 nm": 45, "550 nm": 51, "633 nm": 54, "650 nm": 54}, "permittivity_at_633_nm": {"ε1": -0.35, "ε2": 19}, "interband_ε2": {"0.5 eV": 44, "0.75 eV": 31, "1 eV": 24, "1.25 eV": 30, "1.5 eV": 29, "2 eV": 19, "3 eV": 12, "5 eV": 8.8}, "plasmonic_quality_−ε1/ε2_at_633_nm": 0.02, "colour_CIELAB": {"L*": 77, "a*": -1, "b*": 6, "C*": 6}, "sunlight_absorbed_by_an_opaque_piece_percent": 44, "daylight_through_a_10_nm_film_percent": 26, "width_of_hyperbolic_range_eV": 0.0, "absorption_of_a_small_sphere_in_water_um2_per_um3": {"400 to 700 nm": 17, "700 to 1350 nm": 4.8}, "mean_interband_ε2_from_800_to_2500_nm": 30}, "structure": {"cell": {"a": 8.016, "c": 3.575}, "sites": [["Zr", "3f", 0.402, 0, 0], ["Zr", "3g", 0.7455, 0, 0.5], ["Pd", "1a", 0, 0, 0], ["Sn", "2d", "1/3", "2/3", 0.5]], "relaxed_in": "r²SCAN", "starting_structure": "a calculated one from the Open Quantum Materials Database"}, "ground_state": {"method": "r²SCAN", "program": "dft", "energy_above_hull_meV_per_atom": 16, "magnetic_order": "none"}, "notes_on_the_results": {"notes": ["The free electrons' plasma energy is 3.66 eV (2.1 across c and 5.6 along c). The plasmon is given for light polarised along c, where the crystal conducts best. That polarisation's ε₁ first rises through zero at 1.26 eV, but with an ε₂ of 23 that is too damped to count as a plasmon. The lowest zero that is sharp, or has little loss, is the plasmon at 15.49 eV.", "Up to 8 eV, the mean ε₂ of the transitions between bands has a local peak of 31 at 1.4 eV. For light polarised along c, the ε₂ of the transitions between bands is already over 1 at 0.3 eV, the lowest energy that is looked at, so no onset is given. A clear window, in which it stays under 1 just above the plasmon, is looked for only where the plasmon lies under 5 eV.", "At 633 nm, by axis, ε is 2.0 + 19i across c and −5.1 + 20i along c. Depending on the polarisation, it reflects 51% across c and 59% along c, a contrast of 8 points.", "The absorption of a small sphere of it in water has no strong, clear peak between 0.5 and 5 eV, but rises to 60 μm² per μm³ by 5 eV. The sphere's plasmon needs ε₁ near −3.5 and a small ε₂.", "From 1.45 eV to 3.04 eV, ε₁ is negative for one polarisation and positive for another, and that is the widest of several such stretches. But to count as hyperbolic it has to be larger in size than ε₂ in both, and no such range is 0.05 eV wide. Within that stretch it comes nearest at 2.28 eV, where ε is 4.2 + 17i across c and −5.5 + 15i along c."]}, "run_times": {"this_property": ["r²SCAN single point with independent-particle optics (9 atoms, 432 k-points, 154 bands, k·p interpolation between the k-points): 1.9 min on 4 vCPUs (AMD EPYC)."]}}